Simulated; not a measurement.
{"material": "Ag(111) on La₂SiO₅(−101) (X1 oxyorthosilicate structure)", "family": "metal films on oxides and halides", "design": {"metal": "Ag(111)", "substrate": "La2SiO5(-101)"}, "interface": "Ag(111) on La₂SiO₅(−101) (X1 oxyorthosilicate structure)", "metal_structure": "fcc", "model": "A clean film on a clean face, at 0 K. It is strained to a common cell with at least six of its atoms to a layer, and never to a smaller one or a multiple of that, even where the two lattices match, so it usually meets the face at many different sites. The work of adhesion is the work to part them, or twice the metal's surface energy if that is less. The contact angle follows from it by the Young–Dupré equation.", "method": "r²SCAN+rVV10 with PAW at 450 eV, in the DFT code. The learned potential PET-MAD searched for the face's reconstruction and the film's placing, and DFT relaxed the lowest that it found, with the ceramic's lower half held and the film's outer layers rigid. There is no dipole correction. Each material's crystal and surface energy, and an insulator's band edges, were calculated once beforehand, and aren't among this design's timed runs.", "check_against_measurements": {"summary": "The work of adhesion was compared with published wetting, mostly read at second hand (Harding 1970, Ogino 1973, Li 1992, Gladkikh 2015, and others). Nearly all is of liquid drops, whose works were divided by 0.78, the median ratio of the liquids' measured tensions to the calculated surface energies. On 46 pairs, changes were 0.73 J/m² off, against 0.84 for predicting none, but changes of substrate alone were no better than predicting none, and Fe, Co and Ni on silica came out about 1 J/m² too low. So the least change is supported only for a change of metal. A single contact angle, fitted to all pairs, does better, at 0.60. Pairs that reacted in the laboratory were left out, though some are allowed here, such as Ti on MgO. The angle was not scored, and the height and the barrier are unchecked. Three pairs that were found later, on Y₂O₃ and BaTiO₃, were missed by 0.4 to 0.6 J/m², and leave those figures nearly as they are. Only 16 of the listed crystals were compared, so the rest are unchecked, as are films of Sb, Bi and compounds.", "properties": {"work of adhesion": {"bar": "missed, with an error in a change of 0.73 J/m² where at most 0.45 was allowed, and 73% of signs right where 80% were needed", "least_change_taken_as_resolved": "0.8 J/m²"}}, "failed": {"a work of adhesion's change between two substrates": "an error in a change of 0.68 J/m², against a bar of 0.45 and 0.60 for predicting no change"}}, "work_of_adhesion_J_per_m2": 0.71, "work_to_part_J_per_m2": 0.71, "work_to_part_before_sides_relax_J_per_m2": 0.77, "work_to_part_by_PET_MAD_J_per_m2": 0.4, "given_back_as_sides_relax_J_per_m2": {"film": 0.02, "ceramic": 0.03}, "contact_angle_degrees": 115, "metal_surface_energy_J_per_m2": 1.24, "ceramic_surface_energy_mean_of_both_faces_J_per_m2": 0.92, "first_layer_above_highest_ceramic_atom_angstrom": 2.16, "first_layer_to_nearest_ceramic_atom": {"Ag–O": {"least_angstrom": 2.42, "mean_angstrom": 2.99, "film_atoms": 20, "film_atoms_near_the_least": 8, "near_means_within_angstrom": 0.35}, "Ag–La": {"least_angstrom": 3.2, "mean_angstrom": 3.68, "film_atoms": 20, "film_atoms_near_the_least": 7, "near_means_within_angstrom": 0.35}, "Ag–Si": {"least_angstrom": 3.31, "mean_angstrom": 4.09, "film_atoms": 20, "film_atoms_near_the_least": 5, "near_means_within_angstrom": 0.35}}, "in_the_top_angstrom_of_a_cell_of_the_bare_face": "5 O and 2 La", "area_angstrom2": 144.9, "film_principal_strains": [0.0359, -0.0278], "angle_as_laid_between_film_shortest_in_plane_bond_and_face_shortest_repeat_degrees": 0.0, "k_mesh": [3, 2, 1], "electron_barrier_with_HSE06_edges_eV": 2.93, "ceramic_HSE06_gap_on_its_mesh_eV": 6.28, "barrier_range_over_the_middle_atoms_eV": 0.37, "barrier_definition": "The bulk's HSE06 conduction edge, lined up on the electrostatic potential at the slab's middle atoms, less the slab's r²SCAN+rVV10 Fermi level. The range is the span of those atoms' line-ups. That span is between single sites of a thin, relaxed slab, and isn't the mean's error. In 173 test designs the innermost atoms alone moved the mean by at most about 0.25 eV.", "bulk_HSE06_and_r2SCAN_edges_seconds_on_16_CPUs": 377, "crystals": ["La₂SiO₅ is indexed in P21/c, with a = 9.288 Å, b = 7.463 Å, c = 7.031 Å, β = 108.5°, as DFT relaxed it. It started from the Materials Project's entry mp-5152, which PET-MAD relaxed first."], "structure_relaxed_by_PET_MAD": {"cell_angstrom": [[-9.705, 0.0, 0.0], [0.0, -14.926, 0.0], [0.0, 0.0, 32.044]], "elements": ["O", "O", "O", "O", "O", "O", "O", "O", "O", "O", "La", "La", "La", "La", "Si", "Si", "Si", "Si", "La", "La", "La", "La", "O", "O", "O", "O", "O", "O", "O", "O", "O", "O", "O", "O", "O", "O", "O", "O", "O", "O", "O", "O", "La", "La", "La", "La", "Si", "Si", "Si", "Si", "La", "La", "La", "La", "O", "O", "O", "O", "O", "O", "O", "O", "O", "O", "O", "O", "O", "O", "O", "O", "O", "O", "O", "O", "La", "La", "La", "La", "Si", "Si", "Si", "Si", "La", "La", "La", "La", "O", "O", "O", "O", "O", "O", "O", "O", "O", "O", "O", "O", "O", "O", "O", "O", "O", "O", "O", "O", "La", "La", "La", "La", "Si", "Si", "Si", "Si", "La", "La", "La", "La", "O", "O", "O", "O", "O", "O", "O", "O", "O", "O", "Ag", "Ag", "Ag", "Ag", "Ag", "Ag", "Ag", "Ag", "Ag", "Ag", "Ag", "Ag", "Ag", "Ag", "Ag", "Ag", "Ag", "Ag", "Ag", "Ag", "Ag", "Ag", "Ag", "Ag", "Ag", "Ag", "Ag", "Ag", "Ag", "Ag", "Ag", "Ag", "Ag", "Ag", "Ag", "Ag", "Ag", "Ag", "Ag", "Ag", "Ag", "Ag", "Ag", "Ag", "Ag", "Ag", "Ag", "Ag", "Ag", "Ag", "Ag", "Ag", "Ag", "Ag", "Ag", "Ag", "Ag", "Ag", "Ag", "Ag", "Ag", "Ag", "Ag", "Ag", "Ag", "Ag", "Ag", "Ag", "Ag", "Ag", "Ag", "Ag", "Ag", "Ag", "Ag", "Ag", "Ag", "Ag", "Ag", "Ag"], "positions_angstrom": [[-1.15, -6.846, 5.5], [-1.15, -14.309, 5.5], [-4.599, -3.569, 5.762], [-4.599, -11.032, 5.762], [-7.136, -4.725, 5.928], [-7.136, -12.188, 5.928], [-2.465, -1.864, 6.047], [-2.465, -9.327, 6.047], [-7.154, -0.92, 6.165], [-7.154, -8.383, 6.165], [-2.511, -4.778, 6.361], [-2.511, -12.241, 6.361], [-8.574, -6.558, 6.425], [-8.574, -14.021, 6.425], [-1.699, -0.537, 6.542], [-1.699, -8.0, 6.542], [-5.698, -4.396, 6.633], [-5.698, -11.859, 6.633], [-8.412, -2.763, 6.858], [-8.412, -10.226, 6.858], [-4.842, -1.312, 6.825], [-4.842, -8.775, 6.825], [-0.263, -4.585, 7.126], [-0.263, -12.048, 7.126], [-4.922, -5.688, 7.206], [-4.922, -13.15, 7.206], [-0.341, -0.945, 7.402], [-0.341, -8.408, 7.402], [-2.771, -7.141, 7.454], [-2.771, -14.604, 7.454], [-6.142, -3.252, 7.765], [-6.142, -10.715, 7.765], [-2.663, -4.26, 8.635], [-2.663, -11.723, 8.635], [-6.057, -0.319, 8.937], [-6.057, -7.782, 8.937], [-8.469, -6.477, 8.927], [-8.469, -13.94, 8.927], [-3.936, -1.86, 9.116], [-3.936, -9.323, 9.116], [-8.627, -2.799, 9.195], [-8.627, -10.262, 9.195], [-3.975, -6.371, 9.443], [-3.975, -13.834, 9.443], [-0.358, -4.665, 9.576], [-0.358, -12.128, 9.576], [-3.194, -3.145, 9.734], [-3.194, -10.608, 9.734], [-7.126, -6.886, 9.789], [-7.126, -14.349, 9.789], [-0.274, -0.926, 9.946], [-0.274, -8.388, 9.946], [-6.35, -2.574, 10.086], [-6.35, -10.037, 10.086], [-1.666, -6.518, 10.34], [-1.666, -13.981, 10.34], [-6.379, -5.594, 10.385], [-6.379, -13.058, 10.385], [-1.83, -2.76, 10.556], [-1.83, -10.223, 10.556], [-4.241, -4.008, 10.637], [-4.241, -11.471, 10.637], [-7.688, -0.508, 10.896], [-7.688, -7.971, 10.896], [-4.103, -6.963, 11.843], [-4.093, -14.403, 11.849], [-7.571, -3.447, 12.098], [-7.573, -10.918, 12.123], [-0.271, -4.696, 12.17], [-0.275, -12.144, 12.198], [-5.407, -1.846, 12.331], [-5.412, -9.33, 12.336], [-0.438, -0.942, 12.389], [-0.431, -8.407, 12.395], [-5.449, -4.878, 12.652], [-5.442, -12.331, 12.664], [-1.834, -6.52, 12.773], [-1.816, -13.981, 12.792], [-4.673, -0.56, 12.948], [-4.674, -8.043, 12.95], [-8.618, -4.312, 13.002], [-8.623, -11.767, 13.039], [-1.764, -2.783, 13.162], [-1.753, -10.243, 13.185], [-7.857, -1.087, 13.281], [-7.852, -8.543, 13.269], [-3.181, -4.665, 13.552], [-3.16, -12.124, 13.582], [-7.872, -5.594, 13.614], [-7.9, -13.058, 13.662], [-3.334, -0.959, 13.815], [-3.34, -8.441, 13.82], [-5.76, -7.159, 13.792], [-5.748, -14.601, 13.801], [-9.161, -3.204, 14.094], [-9.158, -10.651, 14.131], [-5.647, -4.254, 14.976], [-5.638, -11.704, 14.975], [-9.043, -0.348, 15.3], [-9.005, -7.712, 15.288], [-1.753, -6.502, 15.309], [-1.722, -13.957, 15.378], [-6.885, -1.82, 15.455], [-6.921, -9.293, 15.504], [-1.852, -2.832, 15.582], [-1.812, -10.25, 15.633], [-6.897, -6.213, 15.918], [-6.929, -13.691, 15.938], [-3.338, -4.683, 15.943], [-3.324, -12.142, 15.968], [-6.094, -3.077, 16.055], [-6.109, -10.56, 16.07], [-0.377, -6.817, 16.146], [-0.382, -14.416, 16.218], [-3.232, -0.899, 16.335], [-3.204, -8.348, 16.364], [-9.328, -2.77, 16.416], [-9.293, -10.048, 16.435], [-4.646, -6.555, 16.503], [-4.652, -13.966, 16.59], [-9.364, -5.449, 16.599], [-9.296, -13.153, 16.826], [-4.666, -2.714, 16.742], [-4.689, -10.188, 16.779], [-7.136, -3.895, 17.003], [-7.172, -11.406, 16.978], [-0.958, -0.624, 17.271], [-0.871, -7.929, 17.259], [-16.776, -3.081, 19.412], [-11.912, -3.111, 19.414], [-9.51, -4.576, 19.438], [-16.776, -6.081, 19.51], [-14.343, -4.567, 19.492], [-11.941, -6.019, 19.443], [-9.488, -7.55, 19.455], [-16.772, -8.994, 19.456], [-14.345, -7.505, 19.442], [-11.916, -9.032, 19.556], [-9.5, -10.518, 19.611], [-16.728, -11.968, 19.379], [-14.303, -10.483, 19.366], [-11.911, -12.001, 19.439], [-9.45, -13.436, 19.343], [-16.758, -0.097, 19.436], [-14.319, -13.552, 19.264], [-11.884, -0.056, 19.48], [-9.476, -1.577, 19.519], [-14.324, -1.594, 19.474], [-17.47, -1.568, 21.817], [-12.615, -1.565, 21.812], [-10.207, -3.062, 21.83], [-17.489, -4.542, 21.816], [-15.065, -3.056, 21.825], [-12.632, -4.547, 21.848], [-10.202, -6.05, 21.814], [-17.493, -7.551, 21.842], [-15.068, -6.044, 21.852], [-12.638, -7.518, 21.839], [-10.208, -9.015, 21.884], [-17.45, -10.541, 21.838], [-15.041, -9.046, 21.798], [-12.635, -10.542, 21.846], [-10.208, -12.057, 21.844], [-17.47, -13.486, 21.758], [-15.037, -12.028, 21.719], [-12.643, -13.517, 21.795], [-10.181, -0.042, 21.816], [-15.051, -0.057, 21.796], [-8.492, -0.076, 24.192], [-13.344, -0.076, 24.192], [-10.918, -1.569, 24.192], [-8.492, -3.061, 24.192], [-15.771, -1.569, 24.192], [-13.344, -3.061, 24.192], [-10.918, -4.554, 24.192], [-8.492, -6.046, 24.192], [-15.771, -4.554, 24.192], [-13.344, -6.046, 24.192], [-10.918, -7.539, 24.192], [-8.492, -9.032, 24.192], [-15.771, -7.539, 24.192], [-13.344, -9.032, 24.192], [-10.918, -10.524, 24.192], [-8.492, -12.017, 24.192], [-15.771, -10.524, 24.192], [-13.344, -12.017, 24.192], [-10.918, -13.509, 24.192], [-15.771, -13.509, 24.192], [-16.579, -3.061, 26.544], [-11.727, -3.061, 26.544], [-9.301, -4.554, 26.544], [-16.579, -6.046, 26.544], [-14.153, -4.554, 26.544], [-11.727, -6.046, 26.544], [-9.301, -7.539, 26.544], [-16.579, -9.032, 26.544], [-14.153, -7.539, 26.544], [-11.727, -9.032, 26.544], [-9.301, -10.524, 26.544], [-16.579, -12.017, 26.544], [-14.153, -10.524, 26.544], [-11.727, -12.017, 26.544], [-9.301, -13.509, 26.544], [-16.579, -0.076, 26.544], [-14.153, -13.509, 26.544], [-11.727, -0.076, 26.544], [-9.301, -1.568, 26.544], [-14.153, -1.568, 26.544]]}, "structure_relaxed_by_DFT": {"cell_angstrom": [[-9.705, 0.0, 0.0], [0.0, -14.926, 0.0], [0.0, 0.0, 32.044]], "elements": ["O", "O", "O", "O", "O", "O", "O", "O", "O", "O", "La", "La", "La", "La", "Si", "Si", "Si", "Si", "La", "La", "La", "La", "O", "O", "O", "O", "O", "O", "O", "O", "O", "O", "O", "O", "O", "O", "O", "O", "O", "O", "O", "O", "La", "La", "La", "La", "Si", "Si", "Si", "Si", "La", "La", "La", "La", "O", "O", "O", "O", "O", "O", "O", "O", "O", "O", "O", "O", "O", "O", "O", "O", "O", "O", "O", "O", "La", "La", "La", "La", "Si", "Si", "Si", "Si", "La", "La", "La", "La", "O", "O", "O", "O", "O", "O", "O", "O", "O", "O", "O", "O", "O", "O", "O", "O", "O", "O", "O", "O", "La", "La", "La", "La", "Si", "Si", "Si", "Si", "La", "La", "La", "La", "O", "O", "O", "O", "O", "O", "O", "O", "O", "O", "Ag", "Ag", "Ag", "Ag", "Ag", "Ag", "Ag", "Ag", "Ag", "Ag", "Ag", "Ag", "Ag", "Ag", "Ag", "Ag", "Ag", "Ag", "Ag", "Ag", "Ag", "Ag", "Ag", "Ag", "Ag", "Ag", "Ag", "Ag", "Ag", "Ag", "Ag", "Ag", "Ag", "Ag", "Ag", "Ag", "Ag", "Ag", "Ag", "Ag", "Ag", "Ag", "Ag", "Ag", "Ag", "Ag", "Ag", "Ag", "Ag", "Ag", "Ag", "Ag", "Ag", "Ag", "Ag", "Ag", "Ag", "Ag", "Ag", "Ag", "Ag", "Ag", "Ag", "Ag", "Ag", "Ag", "Ag", "Ag", "Ag", "Ag", "Ag", "Ag", "Ag", "Ag", "Ag", "Ag", "Ag", "Ag", "Ag", "Ag"], "positions_angstrom": [[-1.15, -6.846, 5.5], [-1.15, -14.309, 5.5], [-4.599, -3.569, 5.762], [-4.599, -11.032, 5.762], [-7.136, -4.725, 5.928], [-7.136, -12.188, 5.928], [-2.465, -1.864, 6.047], [-2.465, -9.327, 6.047], [-7.154, -0.92, 6.165], [-7.154, -8.383, 6.165], [-2.511, -4.778, 6.361], [-2.511, -12.241, 6.361], [-8.574, -6.558, 6.425], [-8.574, -14.021, 6.425], [-1.699, -0.537, 6.542], [-1.699, -8.0, 6.542], [-5.698, -4.396, 6.633], [-5.698, -11.859, 6.633], [-8.412, -2.763, 6.858], [-8.412, -10.226, 6.858], [-4.842, -1.312, 6.825], [-4.842, -8.775, 6.825], [-0.263, -4.585, 7.126], [-0.263, -12.048, 7.126], [-4.922, -5.688, 7.206], [-4.922, -13.15, 7.206], [-0.341, -0.945, 7.402], [-0.341, -8.408, 7.402], [-2.771, -7.141, 7.454], [-2.771, -14.604, 7.454], [-6.142, -3.252, 7.765], [-6.142, -10.715, 7.765], [-2.663, -4.26, 8.635], [-2.663, -11.723, 8.635], [-6.057, -0.319, 8.937], [-6.057, -7.782, 8.937], [-8.469, -6.477, 8.927], [-8.469, -13.94, 8.927], [-3.936, -1.86, 9.116], [-3.936, -9.323, 9.116], [-8.627, -2.799, 9.195], [-8.627, -10.262, 9.195], [-3.975, -6.371, 9.443], [-3.975, -13.834, 9.443], [-0.358, -4.665, 9.576], [-0.358, -12.128, 9.576], [-3.194, -3.145, 9.734], [-3.194, -10.608, 9.734], [-7.126, -6.886, 9.789], [-7.126, -14.349, 9.789], [-0.274, -0.926, 9.946], [-0.274, -8.388, 9.946], [-6.35, -2.574, 10.086], [-6.35, -10.037, 10.086], [-1.666, -6.518, 10.34], [-1.666, -13.981, 10.34], [-6.379, -5.594, 10.385], [-6.379, -13.058, 10.385], [-1.83, -2.76, 10.556], [-1.83, -10.223, 10.556], [-4.241, -4.008, 10.637], [-4.241, -11.471, 10.637], [-7.688, -0.508, 10.896], [-7.688, -7.971, 10.896], [-4.102, -6.98, 11.835], [-4.094, -14.424, 11.844], [-7.554, -3.462, 12.091], [-7.555, -10.924, 12.116], [-0.258, -4.724, 12.154], [-0.258, -12.168, 12.185], [-5.42, -1.867, 12.347], [-5.435, -9.339, 12.347], [-0.436, -0.942, 12.38], [-0.428, -8.403, 12.392], [-5.448, -4.896, 12.647], [-5.442, -12.356, 12.659], [-1.839, -6.533, 12.762], [-1.816, -13.995, 12.786], [-4.665, -0.583, 12.946], [-4.671, -8.058, 12.945], [-8.605, -4.333, 12.987], [-8.605, -11.781, 13.025], [-1.744, -2.803, 13.139], [-1.731, -10.262, 13.158], [-7.84, -1.107, 13.273], [-7.832, -8.552, 13.264], [-3.175, -4.663, 13.542], [-3.151, -12.126, 13.575], [-7.848, -5.609, 13.606], [-7.863, -13.066, 13.648], [-3.317, -0.982, 13.806], [-3.331, -8.467, 13.807], [-5.739, -7.163, 13.803], [-5.726, -14.619, 13.818], [-9.152, -3.22, 14.074], [-9.145, -10.666, 14.119], [-5.639, -4.242, 14.981], [-5.629, -11.706, 14.981], [-9.032, -0.342, 15.266], [-8.98, -7.697, 15.305], [-1.743, -6.496, 15.286], [-1.712, -13.952, 15.378], [-6.896, -1.818, 15.492], [-6.911, -9.284, 15.509], [-1.848, -2.855, 15.574], [-1.805, -10.27, 15.623], [-6.888, -6.212, 15.923], [-6.921, -13.7, 15.935], [-3.342, -4.679, 15.918], [-3.325, -12.133, 15.948], [-6.089, -3.077, 16.074], [-6.107, -10.561, 16.073], [-0.374, -6.806, 16.141], [-0.367, -14.429, 16.206], [-3.217, -0.907, 16.309], [-3.2, -8.359, 16.328], [-9.308, -2.778, 16.383], [-9.277, -10.038, 16.416], [-4.639, -6.563, 16.545], [-4.64, -13.972, 16.638], [-9.372, -5.437, 16.62], [-9.264, -13.186, 16.841], [-4.664, -2.707, 16.776], [-4.688, -10.187, 16.795], [-7.124, -3.916, 17.021], [-7.179, -11.403, 16.978], [-0.939, -0.654, 17.244], [-0.89, -7.919, 17.247], [-16.773, -3.085, 19.366], [-11.896, -3.106, 19.413], [-9.5, -4.592, 19.378], [-16.767, -6.078, 19.471], [-14.328, -4.572, 19.436], [-11.925, -6.03, 19.422], [-9.464, -7.561, 19.4], [-16.757, -9.001, 19.414], [-14.333, -7.498, 19.373], [-11.901, -9.046, 19.496], [-9.485, -10.525, 19.577], [-16.712, -11.968, 19.328], [-14.289, -10.479, 19.32], [-11.899, -12.002, 19.402], [-9.428, -13.44, 19.302], [-16.744, -0.108, 19.412], [-14.309, -13.567, 19.194], [-11.875, -0.057, 19.438], [-9.463, -1.574, 19.481], [-14.312, -1.604, 19.422], [-17.461, -1.576, 21.744], [-12.609, -1.567, 21.735], [-10.197, -3.067, 21.749], [-17.486, -4.548, 21.739], [-15.061, -3.066, 21.741], [-12.63, -4.554, 21.771], [-10.196, -6.058, 21.735], [-17.49, -7.555, 21.762], [-15.061, -6.048, 21.765], [-12.636, -7.527, 21.748], [-10.206, -9.014, 21.801], [-17.443, -10.544, 21.758], [-15.036, -9.044, 21.716], [-12.63, -10.546, 21.763], [-10.2, -12.066, 21.767], [-17.465, -13.487, 21.685], [-15.032, -12.036, 21.636], [-12.641, -13.516, 21.715], [-10.175, -0.042, 21.738], [-15.038, -0.06, 21.72], [-8.511, -0.079, 24.071], [-13.363, -0.079, 24.071], [-10.937, -1.571, 24.071], [-8.511, -3.064, 24.071], [-15.79, -1.571, 24.071], [-13.363, -3.064, 24.071], [-10.937, -4.556, 24.071], [-8.511, -6.049, 24.071], [-15.79, -4.556, 24.071], [-13.363, -6.049, 24.071], [-10.937, -7.542, 24.071], [-8.511, -9.034, 24.071], [-15.79, -7.542, 24.071], [-13.363, -9.034, 24.071], [-10.937, -10.527, 24.071], [-8.511, -12.019, 24.071], [-15.79, -10.527, 24.071], [-13.363, -12.019, 24.071], [-10.937, -13.512, 24.071], [-15.79, -13.512, 24.071], [-16.598, -3.064, 26.424], [-11.746, -3.064, 26.424], [-9.32, -4.556, 26.424], [-16.598, -6.049, 26.424], [-14.172, -4.556, 26.424], [-11.746, -6.049, 26.424], [-9.32, -7.542, 26.424], [-16.598, -9.034, 26.424], [-14.172, -7.542, 26.424], [-11.746, -9.034, 26.424], [-9.32, -10.527, 26.424], [-16.598, -12.019, 26.424], [-14.172, -10.527, 26.424], [-11.746, -12.019, 26.424], [-9.32, -13.512, 26.424], [-16.598, -0.079, 26.424], [-14.172, -13.512, 26.424], [-11.746, -0.079, 26.424], [-9.32, -1.571, 26.424], [-14.172, -1.571, 26.424]]}, "run_times": ["search of a film's placings with PET-MAD (208 atoms): 145 s on 16 vCPUs (Intel Xeon).", "r²SCAN+rVV10 relaxation of a slab, 5 runs (80 to 208 atoms): 91 to 966 s each on 16 vCPUs (AMD EPYC).", "r²SCAN+rVV10 levels of a slab (208 atoms): 249 s on 16 vCPUs (AMD EPYC)."]}